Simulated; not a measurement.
{"formula": "BaSc2S3", "space_group": "P-3m1", "property": "optical response and colour of a metal", "method": {"name": "r²SCAN", "program": "dft", "known_error": "In our tests on 21 metals, its reflectance near 633 nm missed the measured one by 4 percentage points in the median, but by 19 to 28 in copper, TiN and AuAl₂, and in an earlier test by 38 in VN."}, "notes": ["The spectrum is that of independent particles, without local fields or spin–orbit coupling. The free electrons' damping isn't calculated, but taken as 0.1 eV. The transitions between bands are smeared by 0.1 eV, and their lifetimes, which would smooth peaks and dips, are left out.", "A reflectance is a flat surface's at normal incidence, and the colour is that of its mirror reflection in daylight. They and ε are means over polarisations. The film is free-standing and has that mean ε, and the sunlight is AM1.5G. The sphere is far smaller than the wavelength, and a value for a range is a mean over photon energy. The dip is the lowest clear local minimum from 390 to 750 nm, and its place is only rough.", "The lowest plasmon is taken as the first energy at which ε₁ rises through zero with an ε₂ under 2, or under 5 if that zero is sharp. The strongest peak of energy loss can lie far higher."], "values": {"unscreened_plasma_energy_of_free_electrons_eV": 4.12, "least_unscreened_plasma_energy_over_polarisations_eV": 3.67, "polarisation_of_plasmon_and_onset": "across c", "lowest_plasmon_eV": 2.21, "interband_onset_eV": null, "width_of_clear_window_above_plasmon_eV": 0.0, "reflectance_percent": {"450 nm": 7, "550 nm": 13, "633 nm": 48, "650 nm": 52}, "permittivity_at_633_nm": {"ε1": -1.6, "ε2": 1.7}, "dip_in_reflectance": {"wavelength_nm": 500, "reflectance_percent": 5}, "interband_ε2": {"0.5 eV": 44, "0.75 eV": 11, "1 eV": 4.7, "1.25 eV": 3.1, "1.5 eV": 1.9, "2 eV": 1.4, "3 eV": 0.68, "5 eV": 6.3}, "plasmonic_quality_−ε1/ε2_at_633_nm": 0.95, "colour_CIELAB": {"L*": 52, "a*": 36, "b*": 36, "C*": 51}, "sunlight_absorbed_by_an_opaque_piece_percent": 45, "daylight_through_a_10_nm_film_percent": 86, "width_of_hyperbolic_range_eV": 0.0, "absorption_of_a_small_sphere_in_water_um2_per_um3": {"400 to 700 nm": 25, "700 to 1350 nm": 25}, "mean_interband_ε2_from_800_to_2500_nm": 9.1}, "structure": {"cell": {"a": 3.848, "c": 10.057}, "sites": [["Ba", "1a", 0, 0, 0], ["Sc", "2d", "1/3", "2/3", 0.3539], ["S", "1b", 0, 0, 0.5], ["S", "2d", "1/3", "2/3", 0.7848]], "relaxed_in": "r²SCAN", "starting_structure": "a calculated one from the Open Quantum Materials Database"}, "ground_state": {"method": "r²SCAN", "program": "dft", "energy_above_hull_meV_per_atom": 89, "magnetic_order": "none"}, "notes_on_the_results": {"notes": ["The free electrons' plasma energy is 4.12 eV (4.3 across c and 3.7 along c). The plasmon is given for light polarised across c, where the crystal conducts best. With the transitions between bands, the lowest plasmon lies at 2.21 eV, where that polarisation's ε₁ rises through zero and ε₂, with the free electrons' part, is 1.5. By axis, the lowest plasmons are: 2.21 eV across c and 2.23 eV along c.", "For light polarised across c, the ε₂ of the transitions between bands is already over 1 at 0.3 eV, the lowest energy that is looked at, so no onset is given. But it falls under 1 higher up. Counting only energies below 5 eV, it stays there longest from 2.89 eV, and that stretch ends at 3.14 eV. It is over 1 at the plasmon, so no clear window, in which it would stay under 1, opens there.", "At 633 nm, by axis, ε is −1.5 + 2.0i across c and −1.9 + 1.1i along c. Depending on the polarisation, it reflects 42% across c and 60% along c, a contrast of 18 points.", "Between 0.5 and 5 eV, a small sphere of it in water absorbs with its most prominent peak at 1.77 eV, where its cross-section for each volume is 102 μm² per μm³ and ε is −3.7 + 1.4i for the polarisation that absorbs most. The sphere's plasmon needs ε₁ near −3.5 and a small ε₂."]}, "run_times": {"this_property": ["r²SCAN single point with independent-particle optics (6 atoms, 605 k-points, 79 bands, k·p interpolation between the k-points): 39 s on 4 vCPUs (AMD EPYC)."]}}